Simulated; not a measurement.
{"formula": "NaLi3MnN3", "space_group": "R-3", "property": "magnetocrystalline anisotropy and orbital moments", "method": {"name": "r²SCAN with spin–orbit coupling, in the projected form, by second variation, summed by tetrahedra", "program": "dft", "known_error": "On 20 ferromagnetic metals in our tests, given their measured structures and orders, it had the measured easy direction for 16 and the anisotropy constant within a factor of two for 10, but another order can reverse its sign. r²SCAN has no unique form for spins that can tilt. On 60 random magnets with small cells, in the DFT code but with smearing, older PAW data and coarser k-meshes, the spin–orbit part in its multicollinear form, which we trust less, differed from the projected form's by a median of 21%, and had the other sign for 6. In the projected form, second variation came within 10% of self-consistent runs for 56 of the 58 of those that had both."}, "notes": ["The anisotropy is for 0 K, and includes the dipolar energy. We haven't tested the orbital moments against measurements.", "The remaining notes are on the crystal's structure and ground state.", "One of its competing phases is an azide, and r²SCAN makes azides too stable beside N₂. So an azide can seem stable though the real one would release energy by giving off N₂.", "r²SCAN can give a metal moments that are too large, or that the real one lacks, and can choose the wrong order."], "caution": "Some of these results are doubtful; see the notes after them.", "values": {"anisotropy_constant_MJ_per_m3": 0.0095, "anisotropy_energy_meV_per_magnetic_atom": 0.0051, "easy_axis": "c", "direction_is_clear_of_the_k_point_error": false, "spin_magnetisation_T": 0.13, "orbital_moments_μB": {"spins along c": {"Mn": -0.012}, "spins along a": {"Mn": -0.014}}}, "structure": {"cell": {"a": 5.706, "c": 18.399}, "sites": [["Na", "6c", 0, 0, 0.1618], ["Li", "18f", 0.0219, 0.3982, 0.3751], ["Mn", "6c", 0, 0, 0.4346], ["N", "18f", 0.0103, 0.2886, 0.5913]], "relaxed_in": "r²SCAN", "starting_structure": "a calculated one, made by putting other elements into a structure from the Materials Project or the Crystallography Open Database and relaxing it with the learned potential PET-OMat"}, "ground_state": {"method": "r²SCAN", "program": "dft", "energy_above_hull_meV_per_atom": 35, "magnetic_order": "ferromagnetic"}, "notes_on_the_results": {"notes": ["Spin–orbit coupling is added to the collinear state by second variation. In r²SCAN the spin moments within atomic spheres are Mn 0.77 μB.", "The easy axis comes out as c. Spins at right angles to it, along a, cost 0.0051 meV per magnetic atom more, so K = 0.0095 MJ/m³, to within about 0.0066 from the k-points and how they are summed. K is too near its error, so which direction is easier isn't settled.", "In meV per magnetic atom, the energy along a less that along c is made of −0.0069 from spin–orbit coupling in second variation with smearing, +0.0072 from removing the smearing and +0.0048 from the dipolar fields between the atoms (without a sample's shape). Half the change in each element's spin–orbit energy is Na +0.0011, Li +0.0000, Mn −0.0061, N −0.0047. That splits what two elements cause together equally between them, and would add up to the first part if second order were exact. Here the shares add up to −0.0097, which is far from it, so they are at best a rough guide to which element causes the anisotropy.", "Orbital moments are means over a site's atoms, projected on orthogonalised (Löwdin) atomic orbitals, in second variation, and positive where parallel to the atom's spin.", "The anisotropy field 2|K|/M would be 0.177 T and the hardness 0.81, but no field, magnetic hardness or energy product is given as a value, since K's sign isn't settled.", "The dipolar part is summed over the spin density of the run without spin–orbit coupling. It leaves out each atom's field on itself, taking an atom to be all the points that lie nearest to it. With touching spheres as the atoms, it would be +0.0069 meV per magnetic atom, in place of +0.0048.", "In its projected form, r²SCAN sees the spin density only along the direction that is being tested, so a tilt of the spins away from that direction has no exchange field.", "The finest k-mesh has 1,960 points. The directions' energies are summed on it by tetrahedra, which have no smearing but converge more slowly with the k-mesh. The density, the spin and orbital moments and the elements' shares have a Gaussian smearing of 0.1 eV. The PAW data and the cutoff, of 561 eV, are the defaults of the DFT code.", "The remaining notes are on the crystal's structure and ground state.", "Without a U, r²SCAN may turn an insulating nitride with moments into a metal: in our tests HSE06 opened a gap of over 0.3 eV in 12 of 40 such metals."]}, "run_times": {"this_property": ["r²SCAN single point (16 atoms, 245 k-points, spin-polarised): 32 s on 4 vCPUs (Intel Xeon).", "NumPy and SciPy, dipolar sum over the spin density: 14 s on 4 vCPUs (Intel Xeon).", "r²SCAN single point with force-theorem magnetic anisotropy, continued from the converged state (16 atoms, 245 k-points, 1,960-point k-mesh for the non-self-consistent bands, spin-polarised): 5.5 min on 4 vCPUs (Intel Xeon).", "Together these used 25 vCPU-minutes."]}}